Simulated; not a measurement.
{"formula": "Ba3SrSb2O9", "space_group": "P-1", "property": "lattice thermal conductivity", "of": {"temperature_K": 600}, "method": {"name": "the phonons' Boltzmann equation with three-phonon, four-phonon and isotope scattering, and wave-like tunnelling between branches, on forces from r²SCAN", "program": "The DFT code, phono3py 4.13 and FourPhonon 1.3, with our own scripts for the force constants", "known_error": "In our tests near 300 K, some in PBEsol, crystals that were too anharmonic for this method or had imaginary modes came out at 0.3 to 4 times the measured value."}, "notes": ["An element's sites are numbered in the order in which the structure lists them.", "Wavevectors q are in the reciprocal axes of the conventional cell.", "The values leave out spin–orbit coupling.", "The remaining notes are on the crystal's structure and ground state.", "The gap in r²SCAN is typically 20 to 30% too narrow, by our tests."], "caution": "Some of these results are doubtful; see the notes after them.", "values": {"conductivity_W_per_m_K": null}, "structure": {"cell": {"a": 6.114, "b": 6.118, "c": 15.173, "alpha": 90.17, "beta": 91.99, "gamma": 119.79}, "sites": [["Ba", "2i", 0.0115, 1.005, 0.2498], ["Ba", "2i", 0.3087, 0.6465, 0.9067], ["Ba", "2i", 0.3567, 0.6781, 0.5976], ["Sr", "1a", 0, 0, 0], ["Sr", "1b", 0, 0, 0.5], ["Sb", "2i", 0.3087, 0.6493, 0.344], ["Sb", "2i", 0.3591, 0.6874, 0.1562], ["O", "2i", 0.0542, 0.5641, 0.2346], ["O", "2i", 0.0815, 0.327, 0.3939], ["O", "2i", 0.1761, 0.8421, 0.3981], ["O", "2i", 0.1774, 0.3999, 0.0767], ["O", "2i", 0.2756, 0.908, 0.0906], ["O", "2i", 0.3131, 0.1996, 0.891], ["O", "2i", 0.4151, 0.2602, 0.5713], ["O", "2i", 0.4378, 0.486, 0.2544], ["O", "2i", 0.5151, 0.9468, 0.2612]], "relaxed_in": "r²SCAN", "starting_structure": "a measured one from the Crystallography Open Database"}, "ground_state": {"method": "r²SCAN", "program": "dft", "energy_above_hull_meV_per_atom": 0, "magnetic_order": "none"}, "notes_on_the_results": {"notes": ["The conductivity isn't settled, since at 600 K the calculated widths of its phonons are on average 13.0% of their frequencies, and we trust this perturbation theory only up to 8%. The fitted force constants give no imaginary phonon.", "The solution itself came to 0.69 W/(m K), as a mean over directions. That and the figures below may be far off, and count as no values. In our tests, crystals that were too anharmonic mostly came out at 0.4 to 0.9 times their measured conductivities, but CuI at 4 times. The force constants were fitted to the forces in 142 randomly displaced supercells, with Born charges found by perturbation theory with r²SCAN.", "By direction, the solution came to 0.67 W/(m K) along a, 0.70 along b and 0.71 along c, and its principal values are 0.65, 0.67 and 0.75. The lowest lies 26° from the normal to b and c.", "The heat capacity is 2.38 MJ/(m³ K). In displacements as large as classical thermal motion's, the cubic forces are 22% of the harmonic ones. The strongest bonds set that figure, which says little of a loosely held atom. Over all the modes, most of which carry little heat, the phonons' widths are on average 13.0% of their frequencies. Four-phonon collisions make 30% of the scattering of those that carry the heat.", "Half of the heat is carried by phonons below 73 cm⁻¹, and nine tenths below 496, in a spectrum that reaches 746 and whose widest gap runs from 587 to 641. Half is carried by free paths of over 0.53 nm, in modes that hold 3.3% of the heat capacity. Half is carried by phonons that are faster than 1.6 km/s, and half by those that live longer than 0.43 ps. These medians follow whichever modes still carry the heat, so more scattering can raise them.", "By frequency, in steps of 100 cm⁻¹ from zero, the shares of the heat are 55, 12, 3, 13, 7, 4 and 3%, with 2% above 700. By branch, counted from the lowest at each wavevector, the first 6 carry 10, 18, 4, 5, 6 and 2%, and the other 84 together 56%.", "These are the 8 modes with the largest shares of the heat on this mesh of 147 wavevectors, each with its number of equivalent wavevectors, its frequency, speed and lifetime, and their joint share: branch 2 at q = (0, 1/7, 0), ×2, 24 cm⁻¹, 2.5 km/s, 5.6 ps, 4.4%; branch 2 at q = (1/7, −1/7, 0), ×2, 24 cm⁻¹, 2.5 km/s, 4.9 ps, 3.8%; branch 5 at q = (0, 0, 1/3), ×2, 37 cm⁻¹, 4.0 km/s, 1.4 ps, 2.6%; branch 4 at q = (0, 1/7, 0), ×2, 43 cm⁻¹, 3.8 km/s, 1.1 ps, 2.1%; branch 1 at q = (1/7, 0, 0), ×2, 21 cm⁻¹, 2.3 km/s, 2.8 ps, 1.8%; branch 2 at q = (0, 0, 1/3), ×2, 18 cm⁻¹, 2.5 km/s, 2.2 ps, 1.6%; branch 5 at q = (1/7, −1/7, 0), ×2, 43 cm⁻¹, 3.3 km/s, 1.0 ps, 1.4%; branch 2 at q = (1/7, −1/7, 1/3), ×2, 28 cm⁻¹, 2.1 km/s, 2.8 ps, 1.4%. The modes nearest Γ also stand for the longer waves that the mesh misses, so their shares, and those of the lowest frequencies, depend on the mesh. The four-phonon rates are sampled at random, so the lifetime and share of a mode that is scattered mostly that way can be far off.", "It would be 14% higher without four-phonon scattering, the same with one isotope of each element, and the same by relaxation times, which treat every collision as resisting the flow. Tunnelling between modes gives 75% of it, or 0.52 W/(m K), which is left out of the shares of the heat above. Our own correction for the longest sound waves, which phono3py's mesh samples poorly, gives 3% of the conductivity. In grains of 100 nm, whose walls scatter every phonon, it is 0.69 W/(m K), or 100% as much. That includes 0.52 W/(m K) of tunnelling, which was calculated again with the walls' scattering added to the modes' widths. Of the heat in those grains, tunnelling aside, half is carried below 77 cm⁻¹ and nine tenths below 499, and the lowest three branches carry 30%. With tunnelling, the conductivity within such a grain is 0.67 W/(m K) along a, 0.70 along b and 0.71 along c. Tunnelling isn't calculated again for the mean values without four-phonon scattering and with one isotope of each element, but is held at 0.52 W/(m K).", "By the fitted force constants, the lowest optical mode at Γ is 26 cm⁻¹, moving the atoms mostly along b, with 34% of its kinetic energy on O (11% on O5), 34% on Ba (18% on Ba2 and 11% on Ba3), 20% on Sb (12% on Sb2) and 12% on Sr; and the lowest mode of the waves that double the cell, at q = (0, 0, 1/2), is 17 cm⁻¹, moving the atoms mostly along b, with 33% of its kinetic energy on Ba (30% on Ba2), 30% on O (10% on O4), 25% on Sb (25% on Sb2) and 12% on Sr (12% on Sr1). Under 40 cm⁻¹ the fit can be off by tens of cm⁻¹, and can hide a weak instability. A mode can be low because its atoms are heavy, so these shares needn't show which atom is held most loosely.", "At 600 K its phonons are strongly damped. Heat then also shifts their frequencies, which is left out, and can change the value by a third or more.", "In its harmonic spectrum, by frozen waves, a mode at Γ or on the zone's boundary is too soft, beside the calculation's noise, to be sure of its frequency or that it's real."]}, "run_times": {"this_property": ["Drawing of randomly displaced supercells: 6 s on 4 vCPUs (Intel Xeon).", "r²SCAN single point, 146 runs: from 8 s (90 atoms, 2 k-points) to 49 s (120 atoms, 4 k-points) on 16 vCPUs, summing to 44 min.", "r²SCAN DFPT permittivity and Born charges with their ground state (30 atoms, 24 k-points, further k-points of its own for the field's response): 39 s on 16 vCPUs (AMD EPYC).", "phono3py and FourPhonon, phonon Boltzmann transport with three-phonon scattering and randomly sampled four-phonon processes, after a fit of force constants to given forces (30 atoms, 147 three-phonon q-points): 29 min on 32 vCPUs (AMD EPYC).", "Together these used 27 vCPU-hours."]}}